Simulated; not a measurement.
{"formula": "NbP", "space_group": "I4_1md", "property": "dilute substitutional solute", "of": {"solute": "Al"}, "method": {"name": "r²SCAN supercell, relaxed in a fixed cell and corrected for its strain", "program": "dft", "known_error": "In pure non-magnetic metals, plain r²SCAN missed 22 measured heats of solution by 0.13 eV on average and up to 0.5, 32 changes of volume by 0.6 Å³ and up to 3.8, with transition metals' the worst, and 18 bindings with a vacancy by 0.07 eV and up to 0.2, and all three heats at saturation were 0.3 to 0.7 eV too high; no compound was checked."}, "notes": ["One atom of Al took the place of one of Nb or P in a supercell of 48 atoms that repeats every 9.4 Å, and the atoms were relaxed in the fixed cell. Each of two unlike sites was calculated.", "No site between the atoms was calculated. Each relaxation kept its starting symmetry, so a lower form with less would have been missed. Zero-point motion and the entropy of vibrations are left out."], "caution": "Some of these results are doubtful; see the notes after them.", "structure": {"cell": {"a": 3.34, "c": 11.449}, "sites": [["Nb", "4a", 0, 0, 0], ["P", "4a", 0, 0, 0.4171]], "relaxed_in": "r²SCAN", "starting_structure": "a calculated one from the Materials Project"}, "values": {"replaces": "Nb", "heat_of_solution_from_its_element_eV": 0.93, "chemical_potential_of_the_replaced_atom_for_that_heat_from_its_element_eV": -2.11, "replaces_at_saturation": "P", "heat_of_solution_at_saturation_eV": 2.3, "change_of_volume_Å3_per_solute_atom": 0.4}, "ground_state": {"method": "r²SCAN", "program": "dft", "energy_above_hull_meV_per_atom": 0, "magnetic_order": "none"}, "notes_on_the_results": {"notes": ["Its heat of solution on Nb is 0.93 eV, counted from fcc Al (space group Fm-3m). That is for the growth of the host that favours the solute most, with a chemical potential, counted from the element at 0 K, of −2.11 eV for Nb, in equilibrium with solid NbP₂ from the Materials Project. It would be 1.87 eV on P, in the growth that favours each. At saturation the heat on P is 2.30 eV, with chemical potentials, counted from the elements at 0 K, of −0.44 eV for Al and −1.60 eV for P, in equilibrium with solid NbAl₃ from the Materials Project and solid Nb₅P₃ from the Materials Project. The higher that is, the less dissolves.", "Relaxing moves the nearest atoms: 6 P by 0.01 Å outwards on average. By the cell's stress and the host's bulk modulus, each atom of Al would swell the crystal by 0.4 Å³, or 3% of a mean atom's volume. No moment was put on the solute.", "Only the neutral solute was calculated. The host's bands only touch or overlap slightly, so the real crystal may have a gap, and a charged solute may then cost less.", "The remaining notes are on the crystal's structure and ground state.", "The ground state's bands, in r²SCAN, touch or overlap only slightly, and that functional can close a real gap."]}, "run_times": {"this_property": ["Choice of a supercell: 3 s on 16 vCPUs (AMD EPYC).", "r²SCAN single point, 7 runs: from 11 s (4 atoms, 2,304 k-points) to 2.0 min (48 atoms, 192 k-points) on 16 vCPUs (AMD EPYC), summing to 5.5 min.", "r²SCAN relaxation in a fixed cell, 4 runs (48 atoms, 3×3×3 k-mesh): from 25 s to 41 s (both of those: 4 steps) on 16 vCPUs, summing to 2.3 min.", "Together these used 2.1 vCPU-hours.", "Its runs, timed or not, include those on the perfect crystal, but not any shared ones behind its elements' energies and its competing phases."]}}